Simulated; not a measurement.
{"formula": "Cr2RhIr", "space_group": "Pmm2", "property": "magnetic moments under pressure", "method": {"name": "r²SCAN, from cells of slightly less and more volume with the shape and atoms relaxed, at 0 K", "program": "dft", "known_error": "In our tests of r²SCAN on three strongly magnetic metals, the net moment's fall with pressure was within 12% of the measured one in two of them, but three times too small in YFe₂, and in 29 crystals whose d ln m/d ln V was 1 or more, another meta-GGA found no magnetic order in half, and typically differed by a factor of two in the rest."}, "notes": ["r²SCAN can give V, Cr or Mn moments that are too large, or that the real metal lacks, and may then make it far too soft. In one test, on ten metals in which a third or more of the atoms were of those elements and had at least 1 μB, three bulk moduli were 24 to 43% below the measured ones, and the rest within 18%.", "The values leave out spin–orbit coupling.", "The remaining notes are on the crystal's structure and ground state.", "A non-collinear magnetic order, of which none was calculated, may be lower.", "r²SCAN can give a metal moments that are too large, or that the real one lacks, and can choose the wrong order.", "r²SCAN's large moments on Cr made several metals' volumes over 5% too large in our tests."], "caution": "The crystal's structure or ground state is in some doubt; see the notes after the results.", "values": {"log_moment_slope_with_log_volume": 1.76, "hydrostatic_bulk_modulus_GPa": 202}, "structure": {"cell": {"a": 2.732, "b": 4.289, "c": 4.594}, "sites": [["Cr", "1a", 0, 0, 0], ["Cr", "1b", 0, 0.5, 0.3528], ["Rh", "1c", 0.5, 0, 0.4903], ["Ir", "1d", 0.5, 0.5, 0.8592]], "relaxed_in": "r²SCAN", "starting_structure": "a calculated one from the Alexandria database"}, "ground_state": {"method": "r²SCAN", "program": "dft", "energy_above_hull_meV_per_atom": 0, "magnetic_order": "antiferromagnetic"}, "notes_on_the_results": {"notes": ["With 2% less and more volume (steps of 0.02 in ln V), and the shape and atoms relaxed, in the same magnetic order, the pressure changes by +4.27 and −3.82 GPa, which is a bulk modulus of 202 GPa. Each 1% of volume changes a by 0.35%, b by 0.34% and c by 0.31%.", "The integral of the spin density's size, which is 1.50 μB per atom, changes by −3.54% when squeezed and by +3.48% when stretched, so d ln m/d ln V is 1.76.", "The remaining notes are on the crystal's structure and ground state.", "In its magnetic order, a distortion strains the crystal by up to 0.3% and shifts atoms by up to 0.02 Å, which is averaged out in the structure that is given."]}, "run_times": {"this_property": ["r²SCAN relaxation in a fixed cell, 7 runs (8 atoms, 810 k-points, spin-polarised): from 36 s (2 steps) to 86 s (4 steps) on 16 vCPUs (AMD EPYC), summing to 7.4 min."]}}